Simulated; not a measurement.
{"formula": "CsRb2TlBi2", "space_group": "Ibam", "property": "Bader charges", "method": {"name": "r²SCAN+rVV10, with Bader's analysis of the density", "program": "our DFT code", "known_error": "In our tests on over 100 crystals, our DFT code's and VASP's mean charges of an element differed by 0.01 e in the median, and by about 0.3 e at most, in perchlorates, where our DFT code's match a calculation with all the electrons."}, "notes": ["A Bader charge is not an oxidation state: in a salt it's usually smaller, and in an alloy it also counts how the atoms share the space.", "Our own script averages the atoms' charges, and gives any maximum of the density on a bond between two like atoms of a non-metal or metalloid to those atoms.", "The values leave out spin–orbit coupling.", "The remaining notes are on the crystal's structure and ground state.", "Without spin–orbit coupling, the gap in r²SCAN+rVV10 of a compound of Pb, Bi or Po can be far wider than the real one, as it is in PbTe and Bi₂Te₃.", "With spin–orbit coupling a gap in r²SCAN+rVV10 is usually too narrow, so it needn't be nearer the real one than the gap without."], "values": {"mean_charges_e": {"Cs": 0.65, "Rb": 0.73, "Tl": -0.02, "Bi": -1.05}, "mean_basin_volumes_Å3": {"Cs": 44.7, "Rb": 34.8, "Tl": 31.4, "Bi": 64.1}}, "structure": {"cell": {"a": 9.433, "b": 15.381, "c": 7.889}, "sites": [["Cs", "4a", 0, 0, 0.25], ["Rb", "8j", 0.1849, 0.3296, 0], ["Tl", "4b", 0.5, 0, 0.25], ["Bi", "8j", 0.1864, 0.6009, 0]], "relaxed_in": "r²SCAN+rVV10", "starting_structure": "a calculated one from the Alexandria database"}, "ground_state": {"method": "r²SCAN+rVV10", "program": "our DFT code", "energy_above_hull_meV_per_atom": 47, "magnetic_order": "none"}, "notes_on_the_results": {"notes": ["The basins leave out 4% of the cell, where the density is under 0.001 electrons per bohr³.", "The remaining notes are on the crystal's structure and ground state.", "Spin–orbit coupling takes the ground state's density of states at the Fermi level from 0.00 to 0.06 per eV per atom."]}, "run_times": {"this_property": ["Our DFT code, r²SCAN+rVV10 single point with Bader charges (12 atoms, 72 k-points): 48 s on 4 vCPUs (Intel Xeon)."]}}